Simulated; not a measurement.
{"reaction": "Te(SiMe3)2 + NH3 → Te(SiMe3)(NH2) + SiHMe3", "what": "Exchange of SiMe3 in bis(trimethylsilyl)tellurium with NH3, in the gas", "ligands": {"SiMe3": "trimethylsilyl", "NH2": "amido"}, "about": "Each species is calculated as one uncharged molecule in vacuum, in its lowest form found, whatever its form in a real solid, liquid or vapour. Molecules are chosen to fill series, and some have never been made.", "series": ["Exchange of X in TeX2 with NH3, in the gas", "Exchange of SiMe3 in Te(SiMe3)2 with a co-reactant, in the gas"], "method": {"program": "The DFT code, in Gaussian basis sets, with all electrons and scalar relativity (X2C).", "structures": "Shapes, conformers and spins were searched with the learned potential OrbMol-v2. The lowest few of each spin were then relaxed in PBE0-D3(BJ), which also gave the harmonic vibrations. That used x2c-TZVPPall on C and H, and the energies' basis on other atoms.", "energies": "Single points on those structures, each with a search for lower electronic states, in x2c-TZVPPall (quadruple zeta from K on) with added diffuse functions, and with no counterpoise correction. Open shells are unrestricted, and so is a singlet where that lowers it. Each species has the spin that is lowest in ωB97M-V, which is the main method. ωB97M(2) is a double hybrid.", "CCSD(T)": "On restricted Hartree–Fock orbitals, in x2c-TZVPPall, plus MP2's change on going to x2c-QZVPPall with added diffuse functions. Hf to Hg instead have cc-pwCVTZ-PP and cc-pwCVQZ-PP, with core potentials. The valence is correlated, with any shells just under it, and the rest is frozen. It isn't extrapolated to a complete basis.", "thermal_terms": "An ideal gas at 1 bar, of rigid rotors with PBE0-D3(BJ)'s unscaled harmonic vibrations. The entropy of modes under about 100 cm⁻¹ is damped by Grimme's formula. Only one conformer counts, so entropies and free energies of floppy molecules are rough. All the methods share these terms, and the spin–orbit shift.", "charges_and_bond_orders": "Intrinsic charges and spin populations come from the DFT code's own form of intrinsic atomic orbitals, and bond orders are Wiberg–Mayer indices in similar orbitals.", "spin_orbit_coupling": "Its shift is that of self-consistent two-component PBE0, in a triple-zeta basis with spin–orbit core potentials on heavy atoms. A light degenerate radical has its first-order lowering instead, and a free F, Cl or Br atom has its hydride's shift plus that lowering (an atom's from the DFT code's built-in PBE atom)."}, "check_against_measurements": "This reaction counts as unchecked, as the check had too few cases like it. On 30 measured exchange enthalpies (nearly all the mean, per ligand, of replacing all of a centre's halides, methyls or hydrides with HF or water), ωB97M-V is off by a mean of 5 kJ/mol (11%), and passes the marks that were set beforehand.", "check_of_the_search": "Of 139 random reactions that were searched again, with 2.5 times the effort and other random starts, 0 of 263 species and 2 of 32 saddles came out over 4 kJ/mol lower. The largest fall in a barrier was 41 kJ/mol (13%). The reaction enthalpies moved by a mean of 0.1 kJ/mol (0.04%). That leaves out 1 whose repeat hadn't ended.", "products_less_reactants": {"enthalpy_at_298_K_kJ_per_mol": {"ωB97M-V": 133.3, "PBE0-D3(BJ)": 141.9, "r²SCAN-D4": 133.5, "ωB97M(2)": 135.0, "CCSD(T)": 135.7}, "agreement": "The 5 values agree on its sign. They span 9 kJ/mol, or 6% of ωB97M-V's.", "its_parts_kJ_per_mol": {"ωB97M-V electronic energy": 143.1, "spin–orbit shift": -0.9, "PBE0-D3(BJ) zero-point energy": -5.1, "heating to 298 K": -3.9}, "PBE0-D3(BJ)_entropy_at_298_K_J_per_mol_K": 29, "ωB97M-V_Gibbs_energy_at_1_bar_kJ_per_mol": {"298 K": 125, "500 K": 118, "700 K": 111}, "D3(BJ)_dispersion's_part_of_PBE0's_value_kJ_per_mol": 15.0}, "barrier": {"path": "One step, in the reactant's spin, in which one molecule of the co-reactant binds to the centre, and passes a hydrogen to the leaving ligand's donor atom. No other mechanism was searched, and one may be faster. Any complex of the two reactants isn't calculated here. Where a Lewis acid meets a base such as NH3 or H2O, the barrier from their complex can be higher by 100 kJ/mol or more.", "search": "It's the lowest found in 40 tries with the learned potential OrbMol-v2, refined in PBE0-D3(BJ). Only the potential's own saddle, which lies close by, was followed downhill to both sides.", "check_against_measurements": "This kind of step is unchecked, as the check had no such case. A check on 9 measured activation energies (of β-hydride elimination from alkyls of B, Al and Ga, and of the decay of SiH4, Si2H6 and GeH4) missed its marks, as only 5 gave a saddle in PBE0. With ωB97M-V added for such saddles, 9 of the same cases give one, and ωB97M-V is off by a mean of 10 kJ/mol (6.3%), and most on Si2H6, whose saddle lies under its products. Its changes between like molecules are 83% off, and too few are clear for a verdict.", "from_the_separate_reactants_to_the_saddle_without_tunnelling": {"enthalpy_at_298_K_kJ_per_mol": {"ωB97M-V": 319.2, "PBE0-D3(BJ)": 295.1, "r²SCAN-D4": 288.5, "ωB97M(2)": 320.9, "CCSD(T)": 316.0}, "agreement": "The 5 values agree on its sign. They span 32 kJ/mol, or 10% of ωB97M-V's.", "its_parts_kJ_per_mol": {"ωB97M-V electronic energy": 334.9, "spin–orbit shift": -1.6, "PBE0-D3(BJ) zero-point energy": -11.6, "heating to 298 K": -2.4}, "PBE0-D3(BJ)_entropy_at_298_K_J_per_mol_K": -126, "ωB97M-V_Gibbs_energy_at_1_bar_kJ_per_mol": {"298 K": 357, "500 K": 385, "700 K": 413}, "D3(BJ)_dispersion's_part_of_PBE0's_value_kJ_per_mol": -1.9}, "saddle_in_PBE0-D3(BJ)": {"imaginary_wavenumber_cm⁻¹": 1338, "breaking": [{"bond": "N–H", "length_Å": 1.217, "order": 0.48}, {"bond": "Te–Si", "length_Å": 3.306, "order": 0.24}], "forming": [{"bond": "Si–H", "length_Å": 1.978, "order": 0.38}, {"bond": "Te–N", "length_Å": 2.155, "order": 0.66}], "moving_hydrogen's_intrinsic_charge_e": 0.16, "centre's_intrinsic_charge_e": 0.14, "atoms_Å": "Te 0.000 0.000 0.000; C -0.798 -4.097 -0.427; Si -0.022 -2.869 -1.642; C -0.272 -3.591 -3.382; C 1.846 -2.912 -1.339; H -0.648 -3.773 0.606; H -0.352 -5.091 -0.536; H -1.874 -4.194 -0.590; H 0.192 -2.960 -4.143; H 0.176 -4.588 -3.455; H -1.333 -3.682 -3.627; H 2.233 -3.927 -1.477; H 2.097 -2.596 -0.323; H 2.375 -2.252 -2.030; C 0.160 2.780 2.096; Si -0.963 2.247 0.694; C -0.891 3.506 -0.694; C -2.727 2.095 1.312; H -0.159 3.754 2.479; H 1.195 2.874 1.763; H 0.130 2.068 2.922; H -1.192 4.491 -0.324; H -1.564 3.242 -1.513; H 0.119 3.586 -1.098; H -3.416 1.826 0.508; H -2.805 1.337 2.093; H -3.062 3.050 1.727; N -1.567 -0.128 -1.474; H -1.118 -1.226 -1.748; H -1.504 0.573 -2.212; H -2.508 -0.123 -1.082"}}, "rates": {"method": "Transition-state theory for this one path, with no tunnelling or recrossing, for a free precursor molecule in 100 Pa of the co-reactant. It's capped where the step or its reverse would outrun the collisions of hard spheres 5 Å across. Where the two bind by over about 90 kJ/mol, most of the precursor can be held as their complex, and reacts more slowly than this. It's the forward rate alone, in the high-pressure limit, so a small molecule at a reactor's pressure can be far slower, and a surface far faster. The rates aren't checked against measurements, and an error of 10 kJ/mol changes one 8-fold at 300 °C. The methods share their entropies, whose error can be tenfold too, and isn't in the spread.", "200 °C": {"log10_of_the_rate_per_s": {"ωB97M-V": -32.1, "PBE0-D3(BJ)": -29.4, "r²SCAN-D4": -28.7, "ωB97M(2)": -32.3, "CCSD(T)": -31.7}, "spread_across_methods_in_powers_of_ten": 3.6, "in_ωB97M-V": {"set_by": "the saddle", "ΔH_kJ_per_mol": 320, "log10_of_the_prefactor_of_exp(−ΔH/RT)_per_s": 3.3}}, "300 °C": {"log10_of_the_rate_per_s": {"ωB97M-V": -25.9, "PBE0-D3(BJ)": -23.7, "r²SCAN-D4": -23.1, "ωB97M(2)": -26.1, "CCSD(T)": -25.6}, "spread_across_methods_in_powers_of_ten": 3.0, "in_ωB97M-V": {"set_by": "the saddle", "ΔH_kJ_per_mol": 321, "log10_of_the_prefactor_of_exp(−ΔH/RT)_per_s": 3.3}}, "400 °C": {"log10_of_the_rate_per_s": {"ωB97M-V": -21.6, "PBE0-D3(BJ)": -19.7, "r²SCAN-D4": -19.2, "ωB97M(2)": -21.7, "CCSD(T)": -21.3}, "spread_across_methods_in_powers_of_ten": 2.5, "in_ωB97M-V": {"set_by": "the saddle", "ΔH_kJ_per_mol": 322, "log10_of_the_prefactor_of_exp(−ΔH/RT)_per_s": 3.4}}}, "species": [{"species": "Te(SiMe3)2", "name": "bis(trimethylsilyl)tellurium", "formula": "C6H18Si2Te", "spin": "singlet", "starts_relaxed": {"by the learned potential": 32, "by DFT, until clearly higher": 1}, "in_PBE0-D3(BJ)": {"bonds_to_the_centre": [{"ligand": "SiMe3", "count": 2, "distances_Å": {"Te–Si": 2.511}, "bond_order": 0.95, "relaxed_force_constant_N_per_m": 154, "ligand's_intrinsic_charge_e": 0.15}], "angles_degrees": {"Si–Te–Si": [99]}, "centre's_charge_e": {"intrinsic": -0.29, "Bader": -1.01}, "dipole_moment_D": 1.97, "highest_filled_level_eV": -5.91, "orbital_gap_eV": 5.57, "zero_point_energy_kJ_per_mol": 587.3, "entropy_at_298_K_J_per_mol_K": 545, "strongest_harmonic_infrared_bands_[cm⁻¹,km/mol]": [[327, 62], [841, 322], [860, 217], [874, 148], [1269, 134]], "atoms_Å": "Te 0.000 0.000 0.000; C -1.888 -3.084 0.132; Si -1.114 -1.944 -1.134; C -2.408 -1.374 -2.361; C 0.265 -2.836 -2.031; H -1.135 -3.439 0.838; H -2.333 -3.952 -0.363; H -2.668 -2.579 0.702; H -1.980 -0.682 -3.087; H -2.806 -2.237 -2.901; H -3.244 -0.876 -1.867; H -0.127 -3.729 -2.526; H 1.048 -3.149 -1.338; H 0.719 -2.195 -2.789; C -2.631 2.255 -1.040; Si -2.047 1.365 0.500; C -3.427 0.303 1.189; C -1.500 2.612 1.784; H -3.496 2.882 -0.808; H -2.918 1.552 -1.823; H -1.839 2.893 -1.436; H -4.267 0.939 1.482; H -3.092 -0.249 2.069; H -3.793 -0.415 0.454; H -1.172 2.115 2.698; H -0.673 3.221 1.413; H -2.328 3.281 2.034"}}, {"species": "NH3", "name": "ammonia", "formula": "H3N", "smiles": "N", "spin": "singlet"}, {"species": "Te(SiMe3)(NH2)", "name": "amido(trimethylsilyl)tellurium", "formula": "C3H11NSiTe", "spin": "singlet", "starts_relaxed": {"by the learned potential": 32, "by DFT, until clearly higher": 1}, "in_PBE0-D3(BJ)": {"bonds_to_the_centre": [{"ligand": "SiMe3", "count": 1, "distances_Å": {"Te–Si": 2.517}, "bond_order": 0.93, "relaxed_force_constant_N_per_m": 153, "ligand's_intrinsic_charge_e": 0.16}, {"ligand": "NH2", "count": 1, "distances_Å": {"Te–N": 2.06}, "bond_order": 0.93, "relaxed_force_constant_N_per_m": 229, "ligand's_intrinsic_charge_e": -0.28}], "angles_degrees": {"N–Te–Si": [91]}, "centre's_charge_e": {"intrinsic": 0.12, "Bader": -0.11}, "dipole_moment_D": 0.69, "highest_filled_level_eV": -5.95, "orbital_gap_eV": 4.82, "zero_point_energy_kJ_per_mol": 361.3, "entropy_at_298_K_J_per_mol_K": 435, "strongest_harmonic_infrared_bands_[cm⁻¹,km/mol]": [[544, 32], [756, 33], [805, 36], [861, 342], [1266, 78]], "atoms_Å": "Te 0.000 0.000 0.000; C 2.414 -0.779 2.514; Si 2.192 0.470 1.143; C 2.091 2.218 1.807; C 3.558 0.288 -0.119; H 3.397 -0.670 2.980; H 2.338 -1.790 2.108; H 1.649 -0.660 3.283; H 3.024 2.476 2.316; H 1.277 2.324 2.526; H 1.937 2.940 1.003; H 3.507 -0.701 -0.578; H 3.470 1.037 -0.906; H 4.538 0.394 0.355; N 0.625 -1.900 -0.493; H 0.575 -1.995 -1.499; H -0.034 -2.561 -0.100"}}, {"species": "SiHMe3", "name": "trimethylsilane", "formula": "C3H10Si", "smiles": "C[SiH](C)C", "spin": "singlet"}], "run_times": ["search over shapes, conformers and spins, with the learned potential OrbMol-v2, 4 runs (4 to 27 atoms): 11 to 163 s each on 4 vCPUs (AMD EPYC).", "PBE0-D3(BJ) relaxations and vibrations, in the DFT code (27 atoms): 184 s on 16 vCPUs (AMD EPYC).", "single points in four functionals, with PBE0's charges and bond orders, in the DFT code, 2 runs (27 to 31 atoms): 138 to 286 s each on 16 vCPUs (AMD EPYC).", "PBE0-D3(BJ) relaxations and vibrations, in the DFT code, 2 runs (4 to 14 atoms): 7 to 22 s each on 4 vCPUs (AMD EPYC).", "single points in four functionals, with PBE0's charges and bond orders, in the DFT code, 2 runs (4 to 14 atoms): 15 to 44 s each on 4 vCPUs (AMD EPYC).", "PBE0-D3(BJ) relaxations and vibrations, in the DFT code (17 atoms): 134 s on 8 vCPUs (AMD EPYC).", "single points in four functionals, with PBE0's charges and bond orders, in the DFT code (17 atoms): 123 s on 8 vCPUs (AMD EPYC).", "PBE0 single points without and with spin–orbit coupling, in the DFT code, 2 runs (27 to 31 atoms): 40 to 60 s each on 8 vCPUs (AMD EPYC).", "CCSD(T) in a triple-zeta basis, and MP2 in a quadruple-zeta one, in the DFT code (27 atoms): 31 s on one H200.", "PBE0 single points without and with spin–orbit coupling, in the DFT code, 3 runs (4 to 17 atoms): 3 to 20 s each on 4 vCPUs (AMD EPYC).", "CCSD(T) in a triple-zeta basis, and MP2 in a quadruple-zeta one, in the DFT code (4 atoms): 3 s on 4 vCPUs (AMD EPYC).", "CCSD(T) in a triple-zeta basis, and MP2 in a quadruple-zeta one, in the DFT code, 2 runs (14 to 17 atoms): 29 to 225 s each on 16 vCPUs (Intel Xeon).", "search for the saddle point, with the learned potential OrbMol-v2 (31 atoms): 1,324 s on 4 vCPUs (AMD EPYC).", "PBE0-D3(BJ) saddle search and vibrations, in the DFT code (31 atoms): 175 s on 16 vCPUs (AMD EPYC).", "CCSD(T) in a triple-zeta basis, and MP2 in a quadruple-zeta one, in the DFT code (31 atoms): 58 s on one H100."]}